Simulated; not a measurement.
{"formula": "BaSn2O3", "space_group": "C2/m", "property": "phonon spectrum", "method": {"name": "harmonic phonons by finite displacements in r²SCAN+rVV10", "program": "Our DFT code for the forces and phonopy 4.13 for the interpolation, with our own scripts for the force constants and sums", "known_error": "In our tests of r²SCAN, 11 of 136 crystals with a measured structure had an imaginary mode, and in 7 crystals whose lowest mode was at 20i to 73i cm⁻¹, VASP's lay within 9 cm⁻¹ of it."}, "notes": ["The force constants are from frozen waves at 6 distinct wavevectors, on a superlattice that is at least 11 Å across.", "The LO–TO splitting is from Born charges and ε∞ found by perturbation theory in our DFT code with r²SCAN.", "The optical frequencies at Γ are without the shift of the longitudinal modes.", "The zone's boundary is listed only where a wave doubles the cell.", "The dispersion's lines are in the reciprocal axes of the conventional cell, and run from Γ up to the wave that doubles the primitive cell. A point with * is interpolated, which is least sure for the lowest branches, and can make a real mode imaginary. At ζ = 0 the longitudinal modes have their shift for that direction.", "A negative frequency is an imaginary one.", "Wavevectors q are in the reciprocal axes of the conventional cell.", "The values leave out spin–orbit coupling."], "caution": "Some of these results are doubtful; see the notes after them.", "structure": {"cell": {"a": 10.426, "b": 5.824, "c": 7.889, "beta": 101.26}, "sites": [["Ba", "4i", 0.1813, 0, 0.1084], ["Sn", "4i", 0.1266, 0, 0.6527], ["Sn", "4i", 0.4455, 0, 0.6823], ["O", "4i", 0.3026, 0, 0.8373], ["O", "8j", 0.0616, 0.2419, 0.8102]], "relaxed_in": "r²SCAN+rVV10", "starting_structure": "a calculated one from the Open Quantum Materials Database"}, "values": {"has_imaginary_modes": true, "most_imaginary_frequency_cm-1": -52, "most_imaginary_at": "q = (0, 0, 1/2)", "highest_frequency_cm-1": 622, "optical_frequencies_at_gamma_cm-1": [-48, 12, 41, 61, 62, 67, 83, 86, 93, 102, 111, 123, 125, 137, 146, 156, 174, 203, 219, 242, 248, 379, 394, 402, 411, 421, 436, 442, 488, 491, 533, 604, 604], "highest_longitudinal_frequency_at_gamma_cm-1": 615, "frequencies_at_zone_boundary_cm-1": {"q = (0, 0, 1/2)": [-52, -16, 26, 37, 41, 42, 49, 68, 69, 75, 83, 88, 102, 109, 124, 134, 142, 144, 162, 178, 211, 211, 242, 248, 388, 388, 394, 419, 422, 447, 486, 494, 530, 534, 605, 609], "q = (1, 0, 1/2)": [-27, 35, 48, 55, 57, 60, 61, 77, 101, 104, 108, 113, 118, 125, 132, 134, 135, 136, 147, 158, 182, 184, 270, 288, 389, 403, 406, 423, 424, 475, 485, 487, 494, 510, 610, 615], "q = (1, 0, 0)": [32, 42, 50, 55, 57, 65, 71, 84, 94, 96, 108, 114, 119, 121, 127, 130, 138, 138, 147, 160, 172, 191, 260, 289, 383, 398, 407, 434, 438, 464, 479, 488, 492, 518, 608, 622], "q = (1/2, 1/2, 0)": [42, 47, 48, 55, 63, 77, 78, 82, 101, 102, 114, 114, 121, 127, 135, 135, 142, 152, 158, 176, 202, 215, 238, 259, 386, 405, 409, 414, 443, 447, 465, 468, 539, 574, 577, 599], "q = (1/2, 1/2, 1/2)": [42, 46, 52, 59, 61, 68, 70, 84, 92, 106, 112, 115, 122, 128, 140, 141, 141, 150, 166, 174, 202, 214, 236, 260, 389, 405, 408, 417, 438, 439, 468, 472, 553, 564, 581, 590]}, "dispersion_cm-1": {"(ζ, 0, 0)": {"ζ = 0": [-48, 0, 0, 0, 12, 41, 62, 67, 80, 83, 86, 93, 102, 111, 124, 125, 138, 147, 156, 174, 203, 219, 248, 265, 379, 394, 402, 415, 430, 442, 488, 491, 512, 533, 604, 612], "ζ = 1/2*": [-16, 26, 34, 52, 55, 67, 75, 76, 77, 87, 96, 101, 102, 109, 115, 133, 134, 145, 150, 171, 189, 208, 260, 272, 381, 395, 405, 424, 435, 450, 488, 492, 507, 518, 605, 618], "ζ = 1": [32, 42, 50, 55, 57, 65, 71, 84, 94, 96, 108, 114, 119, 121, 127, 130, 138, 138, 147, 160, 172, 191, 260, 289, 383, 398, 407, 434, 438, 464, 479, 488, 492, 518, 608, 622]}, "(0, ζ, 0)": {"ζ = 0": [-48, 0, 0, 0, 20, 41, 61, 62, 67, 83, 93, 102, 102, 111, 123, 127, 137, 146, 156, 174, 219, 224, 243, 248, 379, 394, 403, 411, 421, 436, 442, 491, 533, 579, 604, 604], "ζ = 1/2*": [32, 53, 65, 66, 70, 73, 78, 88, 89, 94, 104, 112, 120, 128, 132, 138, 138, 154, 160, 182, 201, 222, 244, 246, 394, 397, 412, 428, 428, 443, 453, 482, 539, 573, 577, 601], "ζ = 1": [32, 42, 50, 55, 57, 65, 71, 84, 94, 96, 108, 114, 119, 121, 127, 130, 138, 138, 147, 160, 172, 191, 260, 289, 383, 398, 407, 434, 438, 464, 479, 488, 492, 518, 608, 622]}, "(0, 0, ζ)": {"ζ = 0": [-48, 0, 0, 0, 12, 41, 61, 62, 67, 83, 86, 93, 102, 111, 125, 128, 137, 156, 162, 174, 203, 219, 243, 248, 379, 394, 402, 411, 430, 442, 488, 491, 533, 535, 604, 610], "ζ = 1/4*": [-50, -10, 18, 19, 26, 47, 54, 66, 67, 83, 86, 87, 102, 109, 125, 133, 136, 152, 162, 176, 206, 217, 242, 248, 382, 391, 399, 414, 427, 445, 487, 493, 532, 535, 604, 610], "ζ = 1/2": [-52, -16, 26, 37, 41, 42, 49, 68, 69, 75, 83, 88, 102, 109, 124, 134, 142, 144, 162, 178, 211, 211, 242, 248, 388, 388, 394, 419, 422, 447, 486, 494, 530, 534, 605, 609]}}, "density_of_states": {"bin_width_cm-1": 40, "percent_of_modes": [4, 16, 17, 15, 4, 5, 4, 0, 0, 5, 8, 6, 4, 3, 4, 3], "percent_imaginary": 0.5}, "mean_frequency_cm-1": null, "zero_point_energy_meV_per_atom": null, "vibrational_entropy_J_per_K_mol_atoms": null, "isochoric_heat_capacity_J_per_K_mol_atoms": null}, "ground_state": {"method": "r²SCAN+rVV10", "program": "our DFT code", "energy_above_hull_meV_per_atom": 145, "magnetic_order": "none"}, "notes_on_the_results": {"notes": ["There are imaginary modes at 3 of the 6 wavevectors that were calculated. The lowest calculated mode is 52i cm⁻¹ at q = (0, 0, 1/2). It has 98% of its kinetic energy on O. O moves furthest. So the crystal would distort at 0 K, unless zero-point motion prevents it. Heat can make such a structure stable, which harmonic phonons can't show.", "The sums over the modes don't count as values, since they need every mode to be real. With every imaginary mode, which is 0.6% of all, taken as a real one of the same size, the sums over the zone give a mean frequency of 239 cm⁻¹, a zero-point energy of 44.4 meV per atom, and at 298 K an entropy of 31.7 and a heat capacity of 21.5 J/(K·mol of atoms). The lowest gap in the spectrum runs from 289 to 379 cm⁻¹.", "The remaining notes are on the crystal's structure and ground state.", "The crystal's relaxation began in space group C2 with 12 atoms in the primitive cell, and ended within 0.03 Å of the higher symmetry of space group C2/m.", "Another structure of this formula, one from OQMD in space group C2/c, lies 33 meV per atom below the crystal.", "In r²SCAN+rVV10, a gap as narrow as this crystal's is often half the real one, or less."]}, "run_times": {"this_property": ["Our DFT code, r²SCAN+rVV10 single point, 92 runs: from 11 s (12 atoms, 240 k-points) to 85 s (24 atoms, 120 k-points) on 16 vCPUs, summing to 68 min.", "Our DFT code, r²SCAN DFPT permittivity and Born charges with their ground state (12 atoms, 192 k-points, further k-points of its own for the field's response): 3.6 min on 16 vCPUs (Intel Xeon).", "phonopy, phonon spectrum and thermal properties from given force constants (12 atoms): 3 s on 4 vCPUs (AMD EPYC).", "phonopy, phonon density of states from given force constants (12 atoms): 2 s on 4 vCPUs (AMD EPYC).", "phonopy, phonon dispersion from given force constants (12 atoms): 1 s on 4 vCPUs (AMD EPYC).", "Together these used 19 vCPU-hours."]}}